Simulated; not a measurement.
{"formula": "Hf2AlN", "space_group": "P6_3/mmc", "property": "optical response and colour of a metal", "method": {"name": "r²SCAN", "program": "dft", "known_error": "In our tests on 21 metals, its reflectance near 633 nm missed the measured one by 4 percentage points in the median, but by 19 to 28 in copper, TiN and AuAl₂, and in an earlier test by 38 in VN."}, "notes": ["The spectrum is that of independent particles, without local fields or spin–orbit coupling. The free electrons' damping isn't calculated, but taken as 0.1 eV. The transitions between bands are smeared by 0.1 eV, and their lifetimes, which would smooth peaks and dips, are left out.", "A reflectance is a flat surface's at normal incidence, and the colour is that of its mirror reflection in daylight. They and ε are means over polarisations. The film is free-standing and has that mean ε, and the sunlight is AM1.5G. The sphere is far smaller than the wavelength, and a value for a range is a mean over photon energy. The dip is the lowest clear local minimum from 390 to 750 nm, and its place is only rough.", "The lowest plasmon is taken as the first energy at which ε₁ rises through zero with an ε₂ under 2, or under 5 if that zero is sharp. The strongest peak of energy loss can lie far higher. Over 8 eV ε₁ often grazes zero, so the plasmon can be many eV wide, and another zero could have counted. Its energy hasn't been tested against measurement."], "values": {"unscreened_plasma_energy_of_free_electrons_eV": 4.44, "least_unscreened_plasma_energy_over_polarisations_eV": 3.91, "polarisation_of_plasmon_and_onset": "across c", "lowest_plasmon_eV": 15.44, "interband_onset_eV": null, "reflectance_percent": {"450 nm": 55, "550 nm": 46, "633 nm": 47, "650 nm": 47}, "permittivity_at_633_nm": {"ε1": 3.7, "ε2": 16}, "dip_in_reflectance": {"wavelength_nm": 580, "reflectance_percent": 45}, "interband_ε2": {"0.5 eV": 28, "0.75 eV": 20, "1 eV": 18, "1.25 eV": 21, "1.5 eV": 25, "2 eV": 16, "3 eV": 18, "5 eV": 7.2}, "colour_CIELAB": {"L*": 74, "a*": 3, "b*": -7, "C*": 8}, "sunlight_absorbed_by_an_opaque_piece_percent": 47, "daylight_through_a_10_nm_film_percent": 27, "width_of_hyperbolic_range_eV": 0.0, "absorption_of_a_small_sphere_in_water_um2_per_um3": {"400 to 700 nm": 12, "700 to 1350 nm": 6.0}, "mean_interband_ε2_from_800_to_2500_nm": 22}, "structure": {"cell": {"a": 3.184, "c": 14.238}, "sites": [["Hf", "4f", "1/3", "2/3", 0.5897], ["Al", "2c", "1/3", "2/3", 0.25], ["N", "2a", 0, 0, 0]], "relaxed_in": "r²SCAN", "starting_structure": "a calculated one from the Alexandria database"}, "ground_state": {"method": "r²SCAN", "program": "dft", "energy_above_hull_meV_per_atom": 34, "magnetic_order": "none"}, "notes_on_the_results": {"notes": ["The free electrons' plasma energy is 4.44 eV (4.7 across c and 3.9 along c). The plasmon is given for light polarised across c, where the crystal conducts best. That polarisation's ε₁ first rises through zero at 1.04 eV, but with an ε₂ of 19 that is too damped to count as a plasmon. The lowest zero that is sharp, or has little loss, is the plasmon at 15.44 eV. By axis, the lowest plasmons are: none under 8 eV (a zero at 1.04 eV is too damped) across c and 7.40 eV (a zero at 0.86 eV is too damped) along c.", "Up to 8 eV, the mean ε₂ of the transitions between bands has local peaks of 30 at 0.6 eV, 26 at 1.4 eV and 23 at 2.7 eV. For light polarised across c, the ε₂ of the transitions between bands is already over 1 at 0.3 eV, the lowest energy that is looked at, so no onset is given. A clear window, in which it stays under 1 just above the plasmon, is looked for only where the plasmon lies under 5 eV.", "At 633 nm, depending on the polarisation, it reflects 45% across c and 51% along c, a contrast of 6 points.", "The absorption of a small sphere of it in water has no strong, clear peak between 0.5 and 5 eV, but rises to 59 μm² per μm³ by 5 eV. The sphere's plasmon needs ε₁ near −3.5 and a small ε₂.", "From 6.21 eV to 7.00 eV, ε₁ is negative for one polarisation and positive for another, and that is the widest of several such stretches. But to count as hyperbolic it has to be larger in size than ε₂ in both, and no such range is 0.05 eV wide. Within that stretch it comes nearest at 6.50 eV, where ε is 1.0 + 6.2i across c and −1.0 + 6.1i along c."]}, "run_times": {"this_property": ["r²SCAN single point with independent-particle optics (8 atoms, 588 k-points, 59 empty bands): 24 min on 4 vCPUs (AMD EPYC)."]}}